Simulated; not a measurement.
{"formula": "CaAl2SiO6", "space_group": "Cc", "property": "point defect", "of": {"defect": "Mg on Al's site", "site": ["Al", "4a", 0.0081, 0.4107, 0.5208]}, "method": {"name": "r²SCAN supercell at one k-point, searched from several starting structures in PBEsol, corrected for its size, and set against HSE06's band edges", "program": "VASP 6.6.1, with our DFT code for the band edges and the permittivity, and pydefect 0.10.1 for the correction", "known_error": "Twenty-four acceptors' levels were 0.26 eV from measured ones on average, and mostly too deep; formation energies were 0.5 eV off for Schottky and Frenkel pairs, nearly all in halides, and a like calculation of neutral oxygen vacancies was 0.8 eV off."}, "notes": ["Charges from +1 to −1 were calculated, in a supercell of 80 atoms whose images lie 9.6 Å apart. There, at one mean-value k-point, away from Γ, VASP relaxed eleven defect structures with PBEsol, and then, with r²SCAN, the best at each charge that the defect held. A relaxation stops, often at its first step in the second functional, once it is predicted to gain under 4 meV more in the first or 8 meV in the second, and that gain is counted. One that runs out of steps may have up to 50 meV left. The size correction (after Kumagai and Oba) uses a static permittivity of 8.5 to 9.5 by axis. Of two sites it is on the one that is lowest at a charge of −1, by 1.37 eV in PBEsol. Its other charges were started only there, and on another site its levels may differ.", "The remaining notes are on the crystal's structure and ground state.", "The gap in r²SCAN is typically 20 to 30% too narrow, by our tests."], "caution": "Some of these results are doubtful; see the notes after them.", "values": {"host_band_gap_eV": 6.64, "stable_charges": [0, -1], "transition_levels": [{"charges": "0/-1", "above_valence_band_eV": 1.26, "below_conduction_band_eV": 5.39}], "formation_energy_with_fermi_level_at_valence_band_top_eV": {"+1": 2.51, "0": 1.84, "-1": 3.1}, "formation_energy_with_fermi_level_in_mid_gap_eV": -0.22, "growth_for_these_energies": {"favours_the_defect": "most", "chemical_potentials_from_elements_at_0_K_eV": {"Mg": -5.14, "Al": -6.62}, "in_equilibrium_with": ["the phases into which the crystal would decompose, in its place", "O₂ gas at 1000 K and 1 bar", "solid Al₂O₃ from the Materials Project", "solid MgAl₂O₄ from the Materials Project"]}, "unpaired_electrons": {"0": 1, "-1": 0}, "capture_of_a_carrier": {"charge_before": 0, "captures": "electron", "zero_phonon_line_eV": 5.39, "relaxation_energy_eV": 1.04, "mean_phonon_energy_meV": 68, "huang_rhys_factor": 15.2, "classical_barrier_to_nonradiative_capture_eV": 4.54, "emission_peak_if_radiative_eV": 4.35, "emission_width_at_300_K_eV": 0.67}}, "structure": {"cell": {"a": 9.631, "b": 8.631, "c": 5.268, "beta": 105.91}, "sites": [["Ca", "4a", 0, 0.1866, 0], ["Al", "4a", 0.0081, 0.4107, 0.5208], ["Al", "4a", 0.2972, 0.402, 0.9695], ["Si", "4a", 0.2223, 0.0963, 0.5418], ["O", "4a", 0.1065, 0.4266, 0.8833], ["O", "4a", 0.1402, 0.2576, 0.4626], ["O", "4a", 0.1626, 0.0111, 0.7714], ["O", "4a", 0.3737, 0.4742, 0.7329], ["O", "4a", 0.3719, 0.2226, 0.0802], ["O", "4a", 0.3973, 0.0898, 0.634]], "relaxed_in": "r²SCAN", "starting_structure": "a calculated one from the Materials Project"}, "ground_state": {"method": "r²SCAN", "program": "our DFT code", "energy_above_hull_meV_per_atom": 56, "magnetic_order": "none"}, "notes_on_the_results": {"notes": ["Aligned by the mean electrostatic potential, HSE06's valence-band top lies 0.85 eV below r²SCAN's, and its conduction-band bottom 0.18 eV above r²SCAN's, whose gap is 5.62 eV with the supercell's settings. Unless it is said below, a deep level stays put while those edges move, so its depth changes by that edge's shift.", "At a charge of −1, it has 6 O at 2.01 to 2.15 Å, where Al had 6 O at 1.83 to 2.06 Å. At a charge of 0, with one unpaired electron and 61% of the atoms' spin on one O, it has 6 O at 2.00 to 2.12 Å, where Al had 6 O at 1.83 to 2.06 Å.", "At a charge of +1 it or the atoms near it can rearrange, but the best such structure that was found misses being stable by 0.67 eV where it comes nearest: it has 6 O at 1.87 to 2.24 Å, where Al had 6 O at 1.83 to 2.06 Å, and lies 0.4 Å off the site, and one O atom has moved 1.3 Å off its site, and two O have formed a bond of 1.52 Å.", "These energies put the crystal 56 meV per atom above its competing phases of other formulas, so it is taken as level with them, which narrows the chemical potentials' range or fixes them.", "At a charge of 0 the defect can capture an electron from the conduction-band bottom, which frees 5.39 eV. The atoms then move, by 1.7 amu^½ Å in mass-weighted distance, and give 1.04 eV to phonons, so the emission peaks at 4.35 eV. Of that relaxation, 0.41 eV is the correction for the cell's size, mostly for the ions' polarisation beyond it. The motion and its forces are only those within the cell. By the forces that set off that motion, the phonons' mean energy is 68 meV, and so the Huang–Rhys factor is 15. That makes the band 0.63 eV wide at half its height in the cold, and 0.67 eV at 300 K. The two states' parabolas cross 4.5 eV up, which is the classical barrier to capture without light. Any error in HSE06's gap passes into these energies. Stiff modes rule the phonons' mean energy, so the Huang–Rhys factor is a lower bound. The electron is taken from its band's edge, though by this method it first traps itself in this crystal, by 0.59 eV, which would lower the zero-phonon line by as much. In our tests in GaN, this method's emission peaks were 0.15 to 0.9 eV too low.", "O₂ is taken as no richer than at 1000 K and 1 bar, and all else is at 0 K. With the Fermi level less than 3.54 eV below the conduction-band bottom its energy is below zero, so it would form until it had pushed the Fermi level back. No growth is in equilibrium with so unstable a crystal. Its own atoms' chemical potentials are on average 0.06 eV higher than those that are used, and one element's may be many times that, which would shift the formation energies, but not the levels.", "Only the nearest neighbours are listed, so longer bonds may be left out. HSE06 often makes so wide a gap too narrow, by a few tenths of an eV or, in the widest, by over 2 eV, so levels may lie further from one edge or both than is given, and one just inside the true gap may be missed. The edges' error also passes into the formation energies of charged states, and of those with a shallow or localised carrier.", "The remaining notes are on the crystal's structure and ground state.", "Another structure of this formula, one from the Materials Project in space group C2, lies 36 meV per atom below the crystal."]}, "run_times": {"this_property": ["Our DFT code, r²SCAN single point (20 atoms, 45 k-points): 17 s on 4 vCPUs (Intel Xeon).", "Our DFT code, HSE06 single point with band energies (20 atoms, 30 k-points, bands at 1 k-point): 30 s on 16 vCPUs (AMD EPYC).", "Our DFT code, r²SCAN single point with band energies (20 atoms, 90 k-points, bands at 4 k-points): 17 s on 4 vCPUs (Intel Xeon).", "Our DFT code, r²SCAN DFPT Γ-point phonons, permittivity and Born charges with their ground state (20 atoms, 45 k-points, further k-points of its own for the field's response): 30 s on 16 vCPUs (AMD EPYC).", "pydefect, finite-size charge corrections, 12 runs: 2 to 3 s each on 4 vCPUs (AMD EPYC), summing to 27 s.", "Its runs, timed or not, include those on the perfect crystal, and any on an element, but not those behind its hull of competing phases."]}}